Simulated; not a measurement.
{"formula": "CaZnSi", "space_group": "P6_3/mmc", "property": "band gap", "method": {"name": "HSE06, without phonons or spin–orbit coupling", "program": "dft", "known_error": "In our tests HSE06 closed several narrow gaps, of up to 0.3 eV, and an optical one of 0.75 eV. A zero can also be false where the real crystal has a lower symmetry."}, "caution": "The crystal's structure or ground state is in some doubt; see the notes after the results.", "values": {"band_gap_eV": 0.0}, "structure": {"cell": {"a": 4.195, "c": 8.285}, "sites": [["Ca", "2a", 0, 0, 0], ["Zn", "2c", "1/3", "2/3", 0.25], ["Si", "2d", "1/3", "2/3", 0.75]], "relaxed_in": "r²SCAN", "starting_structure": "a calculated one from the Open Quantum Materials Database"}, "ground_state": {"method": "r²SCAN", "program": "dft", "energy_above_hull_meV_per_atom": 0, "band_gap_eV": 0.0, "magnetic_order": "none"}, "notes_on_the_results": {"notes": ["The valence and conduction bands overlap, by at least 0.27 eV.", "The remaining notes are on the crystal's structure and ground state.", "The crystal's relaxation began in space group P6_3mc with 6 atoms in the primitive cell, and ended within 0.03 Å of the higher symmetry of space group P6_3/mmc.", "Learned potentials relaxed some other structures of this formula and put them higher, and DFT didn't calculate them, so one may still be lower."]}, "run_times": {"this_property": ["HSE06 single point with band energies (6 atoms, 196 k-points, bands at 4 k-points): 20 s on 16 vCPUs (AMD EPYC)."]}}